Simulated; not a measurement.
{"formula": "Zn4SeS3", "space_group": "P-43m", "property": "lattice thermal conductivity", "of": {"temperature_K": 600}, "method": {"name": "the phonons' Boltzmann equation with three-phonon, four-phonon and isotope scattering, and wave-like tunnelling between branches, on forces from r²SCAN", "program": "The DFT code, phono3py 4.13 and FourPhonon 1.3, with our own scripts for the force constants", "known_error": "In our test of r²SCAN near 300 K on 44 crystals that are bonded in three dimensions, it lay typically 13% above single crystals' measured values and 50% above polycrystals', and one in ten was off by a factor of 2."}, "notes": ["The conductivity is the ordered model's. Scattering by disorder is left out, so the disordered alloy's may be several times lower, above all where it mixes unlike masses.", "The conductivity is a mean over directions, for the perfect lattice as it is at 0 K, whether or not that survives to this temperature.", "The force constants were fitted to the forces in 78 randomly displaced supercells, with Born charges found by perturbation theory with r²SCAN.", "The strongest bonds set the cubic forces' share, which says little of a loosely held atom.", "The carriers' medians are weighted by the heat that each mode carries, and that of the free path needn't be the product of the other two. These medians follow whichever modes still carry the heat, so more scattering can raise them.", "Branches are counted from the lowest at each wavevector.", "The phonons' mesh has 1,331 wavevectors, and a listed mode's share of the heat is that of all its equivalent wavevectors together. The modes nearest Γ also stand for the longer waves that the mesh misses, so their shares, and those of the lowest frequencies, depend on the mesh. The four-phonon rates are sampled at random, so the lifetime and share of a mode that is scattered mostly that way can be far off.", "Tunnelling between branches is in the conductivity, and is left out of the shares of the heat and of the medians. Tunnelling isn't calculated again for any figure in grains, with one isotope or without four-phonon scattering.", "The grains' walls are taken to scatter every phonon.", "Wavevectors q are in the reciprocal axes of the conventional cell.", "The remaining notes are on the crystal's structure and ground state.", "The gap in r²SCAN is typically 20 to 30% too narrow, by our tests."], "structure": {"cell": {"a": 5.459}, "sites": [["Zn", "4e", 0.2563, 0.2563, 0.2563], ["Se", "1a", 0, 0, 0], ["S", "3c", 0, 0.5, 0.5]], "relaxed_in": "r²SCAN", "starting_structure": "an ordered model of a disordered alloy, made by putting other elements into a structure from the Materials Project or the Crystallography Open Database and relaxing it with the learned potential PET-OMat"}, "values": {"conductivity_W_per_m_K": 9.0, "isotopically_pure_conductivity_W_per_m_K": 9.2, "conductivity_in_100_nm_grains_W_per_m_K": 4.4, "lattice_thermal_diffusivity_mm2_per_s": 4.5, "isochoric_heat_capacity_MJ_per_m3_K": 1.99, "heat_carriers": {"median_free_path_nm": 120, "median_speed_km_per_s": 2.8, "median_lifetime_ps": 34, "percent_of_heat_capacity_that_carries_half_the_heat": 0.58}, "frequency_below_which_heat_is_carried_cm-1": {"50%": 45, "90%": 86}, "percent_of_heat_by_frequency_cm-1": {"0 to 20": 12, "20 to 40": 27, "40 to 60": 30, "60 to 80": 18, "80 to 100": 6, "100 to 120": 2, "120 to 140": 2, "over 140": 4}, "percent_of_heat_by_branch": {"1": 33, "2": 25, "3": 30, "4": 1, "5": 2, "6": 1, "7 to 24": 9}, "modes_that_carry_the_most_heat": [{"branch": 3, "at": "q = (1/11, 0, 0)", "equivalent_wavevectors": 6, "frequency_cm-1": 27, "speed_km_per_s": 4.8, "lifetime_ps": 160, "percent_of_heat": 8.9}, {"branch": 3, "at": "q = (1/11, 1/11, 0)", "equivalent_wavevectors": 12, "frequency_cm-1": 41, "speed_km_per_s": 5.1, "lifetime_ps": 64, "percent_of_heat": 6.8}, {"branch": 3, "at": "q = (2/11, 1/11, 0)", "equivalent_wavevectors": 24, "frequency_cm-1": 62, "speed_km_per_s": 4.7, "lifetime_ps": 32, "percent_of_heat": 4.5}, {"branch": 1, "at": "q = (1/11, 1/11, 0)", "equivalent_wavevectors": 12, "frequency_cm-1": 17, "speed_km_per_s": 2.1, "lifetime_ps": 230, "percent_of_heat": 4.2}, {"branch": 1, "at": "q = (2/11, 1/11, 0)", "equivalent_wavevectors": 24, "frequency_cm-1": 30, "speed_km_per_s": 2.9, "lifetime_ps": 75, "percent_of_heat": 4.0}, {"branch": 2, "at": "q = (1/11, 0, 0)", "equivalent_wavevectors": 6, "frequency_cm-1": 17, "speed_km_per_s": 3.0, "lifetime_ps": 180, "percent_of_heat": 3.9}, {"branch": 1, "at": "q = (1/11, 0, 0)", "equivalent_wavevectors": 6, "frequency_cm-1": 17, "speed_km_per_s": 3.0, "lifetime_ps": 180, "percent_of_heat": 3.9}, {"branch": 3, "at": "q = (1/11, 1/11, 1/11)", "equivalent_wavevectors": 8, "frequency_cm-1": 54, "speed_km_per_s": 5.3, "lifetime_ps": 39, "percent_of_heat": 2.7}], "heat_capacity_weighted_anharmonic_linewidth_percent_of_frequency": 3.7, "cubic_forces_at_classical_thermal_displacements_percent_of_harmonic": 29, "four_phonon_percent_of_heat_carrying_phonons_scattering": 25, "tunnelling_percent_of_conductivity": 2}, "ground_state": {"method": "r²SCAN", "program": "dft", "energy_above_hull_meV_per_atom": 8, "magnetic_order": "none"}, "notes_on_the_results": {"notes": ["The conductivity would be 37% higher without four-phonon scattering, and 1% lower in the relaxation-time approximation.", "Our own correction for the longest sound waves, which phono3py's mesh samples poorly, gives 14% of the conductivity.", "A separate calculation of its harmonic spectrum, by frozen waves, found no imaginary mode at its own wavevectors."]}, "run_times": {"this_property": ["Drawing of randomly displaced supercells: 1 s on 4 vCPUs (Intel Xeon).", "r²SCAN single point, 48 runs: from 7 s (32 atoms, 18 k-points) to 14 s (40 atoms, 12 k-points) on 16 vCPUs (AMD EPYC), summing to 8.3 min.", "r²SCAN single point, 34 runs: from 12 s (24 atoms, 9 k-points) to 58 s (32 atoms, 12 k-points) on 4 vCPUs, summing to 16 min.", "r²SCAN DFPT permittivity and Born charges with their ground state (8 atoms, 5×5×5 k-mesh, 5×5×5 k-mesh for the density and further k-points of its own for the field's response): 14 s on 4 vCPUs (AMD EPYC).", "phono3py and FourPhonon, phonon Boltzmann transport with three-phonon scattering and randomly sampled four-phonon processes, after a fit of force constants to given forces (8 atoms, 1,331 three-phonon q-points): 54 s on 16 vCPUs (AMD EPYC).", "Together these used 3.5 vCPU-hours."]}}